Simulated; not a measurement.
{"formula": "AgHgBrF2", "space_group": "P2_1/m", "property": "relaxed structure and formation energy", "method": {"name": "r²SCAN+rVV10", "program": "our DFT code", "known_error": "On layered crystals in our tests, it missed measured formation enthalpies by 0.08 eV per atom and volumes by 1.9% on average; but in 131 F-rich crystals, r²SCAN+rVV10, mostly without a U, made every volume smaller than the measured one, by 6% on average. Its competing phases and elements may have used any of our builds. Put on one zero, their energies agreed within 0.13 meV per atom in nine of ten, but about one magnetic run in fifty ended in another state."}, "notes": ["A learned potential took the relaxation's first steps, and DFT finished it. No distortion of lower symmetry was looked for, except any that an order of spins or orbitals brings, so the crystal may be unstable against one.", "The values with spin–orbit coupling rest on a further run, with no atom moved. All the others leave it out. In our tests on six compounds, our DFT code and VASP differed by 0.01 eV per atom on average in the coupling's effect on the formation energy.", "The hull is built from a list of measured and predicted phases of these elements, in the same method. Most of those were relaxed by a learned potential and then loosely by DFT, which in a few left the potential's cell as it was.", "In our tests the cohesive energies of 22 transition metals missed by 0.4 eV per atom on average, and a compound carries its elements' errors in proportion.", "A label such as F1 counts that element's sites, in the structure's order.", "Our list of phases has no other structure of this formula, so none was compared.", "r²SCAN+rVV10 puts Cu's and Ag's filled d levels too high, so such a compound's gap is typically 1 to 2 eV too narrow, and can close."], "caution": "Some of these results are doubtful; see the notes after them.", "structure": {"cell": {"a": 6.101, "b": 4.205, "c": 7.629, "beta": 105.5}, "sites": [["Ag", "2e", 0.2341, 0.25, 0.4401], ["Hg", "2e", 0.1919, 0.25, 0.9036], ["Br", "2e", 0.5327, 0.25, 0.7737], ["F", "2e", 0.0097, 0.25, 0.1172], ["F", "2e", 0.9448, 0.25, 0.6164]], "relaxed_in": "r²SCAN+rVV10", "before_relaxation": {"source": "a calculated one from the Alexandria database", "space_group": "P2_1/m", "cell": {"a": 6.38, "b": 4.513, "c": 7.781, "beta": 105.2}, "sites": [["Ag", "2e", 0.205, 0.25, 0.4415], ["Hg", "2e", 0.1817, 0.25, 0.9034], ["Br", "2e", 0.4993, 0.25, 0.7656], ["F", "2e", 0.0048, 0.25, 0.1113], ["F", "2e", 0.9201, 0.25, 0.6218]]}}, "values": {"formation_energy_eV_per_atom": -1.12, "energy_above_hull_meV_per_atom": 52, "cohesive_energy_eV_per_atom": 2.55, "band_gap_eV": 0.67, "gap_is_direct": false, "least_direct_gap_eV": 0.8, "density_g_per_cm3": 7.51, "volume_Å3_per_atom": 18.86, "magnetic_order": "none", "formation_energy_with_spin_orbit_eV_per_atom": -1.109, "band_gap_with_spin_orbit_eV": 0.63, "least_direct_gap_with_spin_orbit_eV": 0.75, "dimensions_of_bonding": 3, "is_polar": false, "nearest_neighbours_Å": {"Hg–F": 2.2, "Ag–F": 2.36, "Hg–Br": 2.53}, "neighbours": {"Ag": "4 F (2 at 2.36, 1 at 2.48 and 1 at 2.49 Å) and 3 Br (1 at 2.71 and 2 at 3.22 Å)", "Hg": "4 F (1 at 2.20, 1 at 2.30 and 2 at 2.42 Å) and 3 Br (1 at 2.53 and 2 at 3.33 Å) [1 more Br at 3.88 Å]", "Br": "3 Hg (1 at 2.53 and 2 at 3.33 Å) and 3 Ag (1 at 2.71 and 2 at 3.22 Å)", "F1": "3 Hg (1 at 2.20 and 2 at 2.42 Å) and 1 Ag at 2.48 Å", "F2": "1 Hg at 2.30 Å and 3 Ag (2 at 2.36 and 1 at 2.49 Å)"}, "shortest_distances_of_other_pairs_Å": {"Ag–Hg": 3.61, "Hg–Hg": 3.73, "Ag–Ag": 3.77}, "lowest_mixture_of_other_formulas": [{"formula": "HgF2", "space_group": "Pnma", "share_of_atoms": 0.6, "formation_energy_eV_per_atom": -1.662, "structure_is_from": "the Materials Project"}, {"formula": "AgBr", "space_group": "Fm-3m", "share_of_atoms": 0.4, "formation_energy_eV_per_atom": -0.436, "structure_is_from": "the Materials Project"}], "energy_above_that_mixture_meV_per_atom": 52}, "notes_on_the_results": {"notes": ["With a gap as narrow as this crystal's, r²SCAN+rVV10 can put the wrong valley lowest, as it does in Ge.", "Through its 3 Br and 4 F, Ag shares a face with 1 Hg, edges with 6 Ag and 3 Hg, and corners with 6 Hg. Through its 3 Br and 4 F, Hg shares a face with 1 Ag, edges with 3 Ag and 6 Hg, and corners with 6 Ag.", "The strongest bonds, judged by their lengths, form layers, but the longer bonds between those, of which the shortest is Ag–Br at 3.22 Å, add up to enough for the network to count as three-dimensional. They wouldn't if all were about 0.1 Å longer, so calling it three-dimensional says little about how firmly the layers hold.", "The formation energy is relative to fcc Ag, solid Hg, solid Br₂ and F₂ molecules.", "The HgF₂ in the mixture lies 8 meV per atom below a measured form, which is in space group Fm-3m (COD 1010580).", "No lower state came from starting with parallel or opposed spins.", "The band gap is indirect, from the zone-boundary point k = (0.5, 0, 0) to Γ. The least direct gap lies at Γ. Here k is in the reciprocal axes of the conventional cell."]}, "run_times": {"relaxation_and_ground_state": ["The learned potential PET-MAD, first guess at the structure, which DFT may not use (10 atoms): 9 s on 4 vCPUs (AMD EPYC).", "Our DFT code, r²SCAN+rVV10 single point, 4 runs (10 atoms): from 11 s (60 k-points, light settings) to 23 s (60 k-points, spin-polarised, light settings) on 4 vCPUs (Intel Xeon), summing to 61 s.", "Our DFT code, r²SCAN+rVV10 single point (10 atoms, 288 k-points): 11 s on 16 vCPUs (Intel Xeon).", "Our DFT code, r²SCAN+rVV10 relaxation, 2 runs (10 atoms): 11 s (200 k-points, 2 steps) and 20 s (96 k-points, 10 steps) on 16 vCPUs (Intel Xeon).", "Our DFT code, r²SCAN+rVV10 single point with band energies (10 atoms, 120 k-points, bands at 217 k-points): 16 s on 16 vCPUs (Intel Xeon).", "Our DFT code, r²SCAN+rVV10 single point with band energies, 2 runs (10 atoms, 120 k-points): 17 s (bands at 15 k-points) and 21 s (bands at 26 k-points) on 4 vCPUs (Intel Xeon).", "Our DFT code, r²SCAN+rVV10+SOC single point with band energies (10 atoms, 60 k-points, bands at 15 k-points): 12 s on 16 vCPUs (Intel Xeon).", "Together these used 26 vCPU-minutes."]}}